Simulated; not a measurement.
{"property": "adsorption energy", "adsorbate": "O3", "adsorbate_name": "ozone", "adsorbate_formula": "O3", "surface": "amorphous SiO₂ with 4.1 OH per nm²", "series": ["Adsorption of oxidants on amorphous SiO₂ with 4.1 OH per nm², changing the oxidant", "Adsorption of O3 on hydroxylated amorphous oxides, changing the oxide", "Adsorption of O3 on hydroxylated SiO₂, changing its form and face", "Adsorption of O3 on the metals, nitrides and oxides that meet in selective deposition, changing the surface", "Adsorption of O3 on amorphous SiO₂, changing how the surface is ended"], "definition": "The energy of the slab with one adsorbate, less those of the relaxed clean slab and the free adsorbate, so that a negative one means binding. It has no zero-point, thermal or spin–orbit term.", "method": "Plane-wave PAW DFT, with a dipole correction and Gaussian smearing of 0.01 eV, extrapolated to none. r²SCAN+rVV10 relaxed the slabs at a cutoff of 570 eV with the Γ point. rev-vdW-DF2, RPBE-D3, HSE06-D3 and ωB97M-V are self-consistent single points on those structures, at 510 eV (570 for ωB97M-V). D3 is the dftd3 library's, with zero damping for RPBE and Becke–Johnson damping for HSE06. The free adsorbate is in a box, at Γ. The DFT code's cutoffs are the middle of a smooth edge, and its single points have its search for lower electronic states. The slab's runs have no spin, and that with the adsorbate was tested for a magnetic state.", "slab": "The slab was cut from a glass that the learned potential PET-MAD-S 1.6 quenched from the melt, and that r²SCAN+rVV10 relaxed to zero stress. Its lower part is held, and the cut bonds there are capped with H or OH. That potential chose which silanols to condense, and annealed the top, and r²SCAN+rVV10 then chose among several forms. Its cell has 60 O, 29 Si and 12 H, and one adsorbate on one side, which is 0.69 per nm².", "search": "The learned potential PET-MAD with D3 proposed poses from 80 starts and 24 further moves. DFT took a few steps in 10 trials, and went on to relax 4. The search was for the whole molecule, and didn't look for its reactions, whose products may lie much lower. Starts were put in contact, so a barrier may lie between the gas and a structure here.", "known_errors": "Against 14 measured energies of small molecules on hydroxylated silica, r²SCAN+rVV10 failed our check. It missed them by 0.51 eV on average (95% of their mean), mostly binding too strongly, and changes between like cases by 0.30 eV (326%). The other methods' errors in the energies were 83% in rev-vdW-DF2, 78% in RPBE-D3, 101% in HSE06-D3 and 93% in ωB97M-V. All but one of those cases set a powder against the best site of a small patch of glass, which has deep hollows and strained Si. They leave out additions across a Si–O bond, by a rule made after the first results. On quartz, the one crystal, r²SCAN+rVV10's error was 5%. In 76 adsorptions of molecules on silicon and, less often, its oxide and nitride, mostly weak ones, the mean differences from our values corrected to CCSD(T) were 8% (0.05 eV) for r²SCAN+rVV10, 10% for rev-vdW-DF2, 12% for ωB97M-V, 15% for RPBE-D3 and 17% for HSE06-D3. In 70 random cases, two searches that were at least as thorough as this one differed by over 0.05 eV in five (by up to 1.2 eV, or about 50%), and in a sixth only one of them found a minimum with the molecule whole. So a lower structure is missed in a few per cent or more. In 25 cases, 1.3 to 2 times the area moved the energy by 0.02 eV on average (1%), and 0.19 at most. In 27 cases on nine crystalline faces, a slab half as thick again moved it by 0.01 eV on average (1%) and 0.08 at most, but on rutile TiO₂(110) the thickness moved it by up to 0.3 eV (12%). ", "notes": ["This is one patch of 1.5 nm² of one glass, whose sites differ from each other and from other patches'. It has strained small rings, and hollows about 5 Å deep.", "The energies here count from a higher, metastable form."], "adsorption_energy_eV": {"r²SCAN+rVV10": -0.39, "rev-vdW-DF2": -0.31, "RPBE-D3": -0.28, "HSE06-D3": -0.3, "ωB97M-V": -0.35}, "agreement": "The 5 functionals agree on the sign. They span 0.11 eV, or 28% of r²SCAN+rVV10's value.", "in_r²SCAN+rVV10": {"geometry": {"about": "A bond here is a distance within 0.4 Å of the sum of two covalent radii, or 0.3 Å with H.", "binding": "No atom of it is within bonding distance of the surface. It accepts 1 hydrogen bond.", "hydrogen_bonds_ang": [{"surface O–H···O": 2.08}], "height_of_its_lowest_O_over_the_outermost_O_ang": -1.19, "its_most_changed_bonds_free_and_adsorbed_ang": {"O–O": [[1.257, 1.267], [1.257, 1.251]]}, "largest_move_in_the_slab_but_for_H_ang": {"O": 0.22}, "shortest_distance_to_its_periodic_images_ang": 10.24}, "parts_of_the_energy_eV": {"straining_the_slab": 0.03, "straining_the_adsorbate": 0.0, "joining_the_two_in_those_shapes": -0.42}, "rVV10's_term_within_the_whole_eV": -0.16, "bader_charges_e": {"net_on_the_adsorbate's_atoms": -0.01, "at_its_closest_bonds_before_and_after": {"surface H (which had bonds to 1 O)": [0.62, 0.63], "adsorbate O (which had bonds to 1 O)": [-0.12, -0.16]}}, "dipole_of_the_free_adsorbate_debye": 0.65, "shift_of_the_vacuum_level_on_adsorption_eV": 0.02, "vibrations": {"about": "Harmonic and unscaled. The slab is fixed. Modes against the surface are rough, and those under 100 cm⁻¹ aren't listed.", "free_per_cm": [1244, 1152, 749], "adsorbed_per_cm": [1236, 1133, 761, 164, 100], "change_of_zero_point_energy_on_adsorption_eV": 0.03}, "other_relaxed_structures": [{"binding": "No atom of it is within bonding distance of the surface, and it has no ordinary hydrogen bond.", "energy_from_the_same_zero_eV": -0.38}], "structure": {"about": "In Å, from the slab's nearest atom, with z along the outward normal.", "cell_ang": [[12.048, 0.0, 0.0], [-0.184, 12.041, 0.0], [0.0, 0.0, 28.0]], "adsorbate": ["O 1.32 -2.19 -0.88", "O 2.29 -1.51 -0.49", "O 2.05 -0.33 -0.11"], "nearest_atoms_of_the_slab": ["H 0.00 0.00 0.00", "O -0.77 -4.04 -0.05", "O 2.06 -2.88 -3.68", "O -0.82 0.51 -0.08", "O 1.77 -0.24 -3.21", "O -1.23 -3.00 -2.46", "H -1.13 -3.55 0.69", "O 2.06 2.37 -2.17", "Si 1.39 -1.49 -4.21", "Si 1.27 1.32 -3.14", "Si -1.67 -4.14 -1.39", "Si -0.76 1.81 -1.06", "O -0.25 1.36 -2.56", "Si 2.11 -4.52 -3.73", "O 0.24 2.96 -0.47", "O -0.22 -1.54 -4.31", "O 3.05 -5.22 -2.61"]}}, "orbital_levels_from_the_vacuum_eV": {"about": "A thin slab's edges differ from a thick crystal's, and may be those of either face. An empty level within 1.2 eV of the vacuum is left out.", "r²SCAN+rVV10": {"clean_slab_over_the_whole_zone": {"highest_filled": -8.15, "lowest_empty": -1.94}, "free_adsorbate": {"highest_filled": -8.2, "lowest_empty": -6.0}, "with_the_adsorbate_on_the_mesh": {"highest_filled": -8.26, "lowest_empty": -6.69, "shares_of_those_on_the_adsorbate": [0.0, 0.97]}}, "HSE06": {"clean_slab_over_the_whole_zone": {"highest_filled": -9.09, "lowest_empty": -1.75}, "free_adsorbate": {"highest_filled": -9.38, "lowest_empty": -5.45}, "with_the_adsorbate_on_the_mesh": {"highest_filled": -9.19, "lowest_empty": -6.14, "shares_of_those_on_the_adsorbate": [0.0, 0.97]}}}, "runs_below": "They are those on the slab with its adsorbate, and any that ran out of memory. The references' had like inputs, and are left out with their warnings. The first steps were stopped after six on purpose, which the DFT code can call a failure.", "run_times": ["search for poses with the learned potential PET-MAD-S 1.6.0 and D3 (104 atoms): 866 s on 16 vCPUs (AMD EPYC).", "r²SCAN+rVV10 first steps from several poses in the DFT code, 3 runs (104 atoms): 185 to 387 s each on 8 vCPUs (Intel Xeon).", "r²SCAN+rVV10 relaxation, 4 runs (104 atoms): 37 to 143 s each on 8 vCPUs (AMD EPYC).", "r²SCAN+rVV10 forces at displaced structures, for vibrations, in the DFT code (104 atoms): 495 s on 8 vCPUs (AMD EPYC).", "r²SCAN+rVV10 single point, 3 runs (104 atoms): 376 to 654 s each on 8 vCPUs (AMD EPYC, Intel Xeon).", "rev-vdW-DF2 and RPBE single points (104 atoms): 36 s on 8 vCPUs (AMD EPYC).", "HSE06 single point (104 atoms): 10 s on one H200.", "ωB97M-V single point (104 atoms): 21 s on one H200."]}